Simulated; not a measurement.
{"fragment": "SiH2I2", "formula": "SiH2I2", "covered_by": "Si*, 20 in the cell, or 12.6 a nm²", "face": "MnP-type RhSi(011)", "about": "Part of a network of reactions for the thermal atomic layer deposition of RhSi on itself. The slab was cut from the crystal at rev-vdW-DF2's lattice (a = 5.570, b = 3.107, c = 6.393 Å), and is 7.0 Å thick, with its lowest 50% of atoms held and Si outermost. In rev-vdW-DF2 it had the lowest surface energy of 38 endings of 9 low-index faces that aren't polar, each in its smallest cell, at chemical potentials midway between those of the film's equilibria with its two neighbouring solids. In rev-vdW-DF2's tests of this slab with Cl, CO and an adatom, a finer k-mesh than the energies' moved an energy of adsorption by up to 0.02 eV (1.2%), and more held layers by 0.05 eV (3.8%), where the percentages are of those energies' mean size. The film is taken to be this form of the crystal, though it may grow in another, or be amorphous.", "method": "Plane-wave PAW DFT in our DFT code. rev-vdW-DF2 made the structures and vibrations, from starts that learned potentials proposed, and r²SCAN+rVV10, optB88-vdW and RPBE are single points on those structures. optB88-vdW is close kin to rev-vdW-DF2, so their agreement shows little. RPBE has no dispersion, so it binds large fragments too weakly, to the slab and to each other. A star marks what is adsorbed. Energies are electronic, with no zero-point energy unless they say so. PET-MAD ran with D3 dispersion. The slab is Rh48Si48, with its lowest 48 atoms held, in a cell of 1.58 nm² by 27.5 Å, with a dipole correction. Its k-mesh is 2×2 shifted for structures and 2×2 shifted for energies, which are extrapolated from a Gaussian smearing of 0.2 eV. Each energy had a search for lower electronic states. rev-vdW-DF2's also tested for a magnet, and the other methods have spin only where it found one. In a bond or a structure the slab's atoms are marked (s) and the layer's (l), and z is from the slab's highest atom under the layer alone. Atoms count as bonded within 1.22 times the sum of their covalent radii plus 0.1 Å, and hollows of different stacking aren't told apart. Wavenumbers are with the slab held still, so by the reduced mass the stretch of a bond to one of its atoms is too low, by up to about half where that atom is much the lighter. The layer is held still too, so the stretch of a heavy atom's bond to one of its light atoms can be several times too low. The layer serves as the surface. Its atoms stay near their places in the lowest arrangement found in which all touch the slab, and none of the slab's moves by over about 1.8 Å. Each energy is taken against that layer alone. Whatever the equation names is added to the whole layer. Whether such a layer would form, or last at a process's temperature, isn't tested here.", "the_layer_alone_in_rev-vdW-DF2": {"copies_by_their_bonds": {"Si to 2 Rh and 1 Si": 8, "Si to 1 Rh and 1 Si": 7, "Si to 1 Si": 3, "Si to 2 Rh": 1, "Si to 1 Rh and 2 Si": 1}, "contacts_of_bonding_length_between_copies": {"Si–Si": 27}}, "known_errors": ["Against 9 binding energies of H, O and small molecules on Ru, Rh and Ir, derived from measurements, the mean absolute error was 0.33 eV (29% of the mean size) in rev-vdW-DF2, 0.49 (43%) in r²SCAN+rVV10, 0.33 (29%) in optB88-vdW and 0.29 (25%) in RPBE. In rev-vdW-DF2, all of them were too strong. RPBE's error is mostly that of NH₃ and two alkanes, which it binds too weakly or not at all. In rev-vdW-DF2, 7 differences between them of over 0.2 eV (0.61 on average) were 25% off, and 100% had the right sign. So rev-vdW-DF2 missed our pass mark (0.2 eV and 25%, with differences under 50% off and 85% right in sign). Trends between faces are barely tested. No measured case had a halogen, a precursor or a large ligand, or was on Mo or a compound.", "That check is of clean faces. Among spectators only two values were checked, water's binding among O on Ru and CO's barrier to burning among O on Rh (with 0.44 of a layer, against the measured 0.5), and the mean absolute error was 0.18 eV (20% of the mean size) in rev-vdW-DF2, 0.33 (37%) in r²SCAN+rVV10, 0.18 (21%) in optB88-vdW and 0.27 (30%) in RPBE. These are too few for a pass.", "A lower arrangement may exist. A fragment that is no step's reactant has seldom had such a start.", "Of 161 random states and tops on covered faces, a search twice as long from another seed found one lower by over 0.1 eV for 29 (18%), by 1.12 eV at most, and only a higher one for 25. It found one for 1 of the 2 that had none.", "In 14 random cases with no spin in the narrower cells, VASP's r²SCAN+rVV10 gave the saddles' heights over their two ends within 0.008 eV of this program's on average (1.0% of their mean size), and 0.04 eV at worst."], "search": "The learned potential PET-MAD relaxed 112 starts, and then 64 changes to the lowest. The starts brought the free molecule down onto the layer, so a lower form may lie behind a barrier. Another learned potential relaxed the lowest again, with more starts. DFT relaxed 5 of the proposed structures.", "reaction": "SiH2I2(g) → SiH2I2*", "its_energy_eV": {"covered": {"rev-vdW-DF2": -0.64, "r²SCAN+rVV10": -0.66, "optB88-vdW": -0.75, "RPBE": 0.29, "range": "1.04 eV, 178% of their mean size (0.11 eV without RPBE)", "signs": "differ, but only by RPBE's"}, "clean": {"rev-vdW-DF2": -0.77, "r²SCAN+rVV10": -0.83, "optB88-vdW": -0.83, "RPBE": 0.29}}, "rise_from_the_clean_face_eV": {"rev-vdW-DF2": 0.13, "r²SCAN+rVV10": 0.17, "optB88-vdW": 0.08, "RPBE": 0.01, "range": "0.16 eV, of values near zero (0.09 eV without RPBE)", "signs": "too near zero to tell"}, "in_rev-vdW-DF2": {"bonded": "no bond to the slab", "bonded_on_the_clean_face": "I to 1 Rh", "bonds_to_the_slab_Å": "none, and the nearest contact is 3.35 Å", "own_bonds_Å": {"I1–Si2": 2.48, "Si2–H3": 1.49, "Si2–H4": 1.49, "Si2–I5": 2.46}, "bader_charge_e": -0.01, "bader_charges_e": {"I1": -0.47, "Si2": 2.21, "H3": -0.63, "H4": -0.62, "I5": -0.5}, "work_function_eV": {"the_layer_alone": 4.66, "with_it": 4.46}, "wavenumbers_cm-1": "16 21 22 29 30 59 83 298 358 459 625 734 883 2156 2186", "structure_Å": "I1 0.00 0.00 4.06; Si2 -0.25 2.18 5.20; H3 0.88 3.05 4.77; H4 -0.26 1.95 6.67; I5 -2.35 3.30 4.57"}, "notes": ["SiH2I2* is bound differently on the clean face (I to 1 Rh), so the two faces' values are of unlike states."], "doubts": ["Some of these results are doubtful; see the notes after them."], "notes_on_the_results": {"doubts": ["In rev-vdW-DF2 1 of 5 starts of SiH2I2* on the clean face didn't stay as they were. The lowest of those became SiHI2* + H*, 0.65 eV below the given state, which may be short-lived.", "On PET-MAD 15 of 112 starts of SiH2I2* on the clean face broke up, so it may split as it lands. Its state is only the lowest that stayed whole."]}, "run_times": ["a search for a fragment's layers with the learned potential PET-MAD (132 atoms): 6,828 s on 16 vCPUs (AMD EPYC).", "anneals by molecular dynamics, and relaxations with a learned potential, and not DFT (116 atoms): 104 s on one shared H100.", "relaxations with a learned potential, and not DFT, 2 runs (116 to 121 atoms): 1 to 16 s each on one shared H100.", "rev-vdW-DF2 relaxation of a slab in our DFT code, 9 runs (116 to 121 atoms): 104 to 226 s each on 16 vCPUs (AMD EPYC, Intel Xeon).", "rev-vdW-DF2 single point on a slab in our DFT code, with a search for lower electronic states, 4 runs (116 to 121 atoms): 54 to 609 s each on 16 vCPUs (AMD EPYC, Intel Xeon).", "a search for a fragment's poses with the learned potential PET-MAD (121 atoms): 735 s on 16 vCPUs (Intel Xeon).", "r²SCAN+rVV10 single point on a slab in our DFT code, with a search for lower electronic states, 2 runs (116 to 121 atoms): 153 to 417 s each on 16 vCPUs (AMD EPYC, Intel Xeon).", "optB88-vdW single point on a slab in our DFT code, with a search for lower electronic states, 2 runs (116 to 121 atoms): 82 to 109 s each on 16 vCPUs (Intel Xeon).", "RPBE single point on a slab in our DFT code, with a search for lower electronic states, 2 runs (116 to 121 atoms): 47 to 56 s each on 16 vCPUs (Intel Xeon).", "rev-vdW-DF2 force constants of an adsorbate by finite differences in our DFT code (121 atoms): 1,905 s on 16 vCPUs (Intel Xeon)."]}